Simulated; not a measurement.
{"formula": "CsCdCl3", "space_group": "P6_3/mmc", "property": "spin–orbit splittings at the band edges", "method": {"name": "r²SCAN with spin–orbit coupling", "program": "dft", "known_error": "In our tests on 11 semiconductors with no atom heavier than tellurium, r²SCAN's split-off energies were typically 5% under the measured ones (in Carrier and Wei, arXiv:cond-mat/0403409), while its gaps are usually too narrow, and its spin splittings have had only one test against measurement (Sakano et al., arXiv:1205.3005)."}, "notes": ["The bands, and so the gap, were made self-consistent with spin–orbit coupling, with no atom moved.", "The crystal has an inversion, which with time reversal keeps every level twofold, so no band's spins are split.", "The remaining notes are on the crystal's structure and ground state.", "The gap of a halide in r²SCAN+rVV10 is typically 25 to 35% too narrow, by our tests."], "structure": {"cell": {"a": 7.378, "c": 18.387}, "sites": [["Cs", "2b", 0, 0, 0.25], ["Cs", "4f", "1/3", "2/3", 0.0858], ["Cd", "2a", 0, 0, 0], ["Cd", "4f", "1/3", "2/3", 0.6613], ["Cl", "6h", 0.5039, 0.0078, 0.25], ["Cl", "12k", 0.1659, 0.3318, 0.582]], "relaxed_in": "r²SCAN+rVV10", "starting_structure": "a measured one from the Crystallography Open Database"}, "values": {"r²SCAN_gap_without_the_coupling_eV": 3.31, "r²SCAN_gap_with_the_coupling_eV": 3.28, "valence_top_at": "Γ", "conduction_bottom_at": "Γ", "valence_spin_splitting_meV": 0, "valence_spin_splitting_coefficient_α_eV_Å": 0, "conduction_spin_splitting_meV": 0, "conduction_spin_splitting_coefficient_α_eV_Å": 0}, "measured": ["Measured: optical gap 4.75 eV (optical absorption)."], "ground_state": {"method": "r²SCAN+rVV10", "program": "dft", "energy_above_hull_meV_per_atom": 0, "magnetic_order": "none"}, "notes_on_the_results": {"notes": ["Without the coupling, neither edge is a threefold level that lies clear of the other bands, so no split-off energy is given."]}, "run_times": {"this_property": ["r²SCAN single point, 2 runs (30 atoms): 23 s (18 k-points) and 33 s (50 k-points) on 4 vCPUs (AMD EPYC).", "r²SCAN single point with band energies, 2 runs (30 atoms, 18 k-points): 14 s (bands at 8 k-points) and 21 s (bands at 26 k-points) on 16 vCPUs (AMD EPYC).", "r²SCAN+SOC single point with band energies (30 atoms, 18 k-points, with a search for the band edges over many further k-points): 21 s on 16 vCPUs (AMD EPYC).", "Together these used 19 vCPU-minutes."]}}